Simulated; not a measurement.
{"formula": "Y2O3", "space_group": "Pnma", "property": "Seebeck coefficient against doping and temperature", "of": {"carriers": "holes"}, "method": {"name": "Boltzmann equation at a constant relaxation time, on r²SCAN's bands with spin–orbit coupling", "program": "The DFT code and BoltzTraP2 26.3.1", "known_error": "In our only tests with gaps over 1 eV in r²SCAN, on three oxides and TiCoSb, whose gaps reach 2.2 eV, it fell short of all 14 measured coefficients, typically by a third. Our checks add no k-points between the lines that a note describes, so a value can occasionally be off by several times what they show, above all where many bands cross near an edge, as in a supercell."}, "notes": ["Each mass is that of one parabolic band with as many holes and the same conductivity or Seebeck coefficient.", "The values without an axis are for grains of all orientations side by side.", "While one sign of carrier conducts, the coefficient depends on how the relaxation time changes with energy, and not on its length. The second set of values has scattering in proportion to the density of states, which in doped crystals missed measurements by more, nearly always falling short, and sometimes had the wrong sign.", "Doping only moves the Fermi level in the static crystal's bands, which is crude at 10²¹ per cm³. Phonon drag and polarons are left out, and whether the crystal can be so doped or so heated isn't calculated.", "The remaining notes are on the crystal's structure and ground state.", "The gap in r²SCAN is typically 20 to 30% too narrow, by our tests."], "caution": "Some of these results are doubtful; see the notes after them.", "structure": {"cell": {"a": 5.975, "b": 3.315, "c": 12.926}, "sites": [["Y", "4c", 0.1822, 0.25, 0.198], ["Y", "4c", 0.2594, 0.25, 0.9492], ["O", "4c", 0.0255, 0.25, 0.3916], ["O", "4c", 0.1287, 0.25, 0.7806], ["O", "4c", 0.3614, 0.25, 0.5631]], "relaxed_in": "r²SCAN", "starting_structure": "a calculated one from the Materials Cloud three-dimensional crystals database, as copied in the data set Massive Atomic Diversity"}, "values": {"net_doping_per_cm3": [1e+18, 1e+19, 1e+20, 1e+21], "seebeck_coefficient_microvolt_per_K": {"300 K": [750, 552, 357, 175], "600 K": [817, 619, 421, 223], "900 K": [848, 649, 451, 252]}, "seebeck_coefficient_with_scattering_by_density_of_states_microvolt_per_K": {"300 K": [614, 417, 231, 108], "600 K": [771, 573, 377, 200], "900 K": [828, 630, 432, 240]}, "seebeck_coefficient_by_axis_microvolt_per_K": {"a": {"300 K": [760, 562, 367, 186], "600 K": [825, 627, 429, 230], "900 K": [851, 652, 454, 254]}, "b": {"300 K": [755, 557, 362, 181], "600 K": [836, 638, 440, 244], "900 K": [872, 674, 476, 278]}, "c": {"300 K": [734, 536, 340, 155], "600 K": [788, 590, 391, 191], "900 K": [815, 617, 418, 218]}}, "conductivity_over_relaxation_time_1e18_per_ohm_m_s": {"300 K": [0.01, 0.1, 1.0, 9.1], "600 K": [0.0075, 0.075, 0.75, 7.1], "900 K": [0.0062, 0.062, 0.62, 6.0]}, "conductivity_over_relaxation_time_by_axis_1e18_per_ohm_m_s": {"a": {"300 K": [0.014, 0.14, 1.4, 13], "600 K": [0.011, 0.11, 1.1, 10], "900 K": [0.0093, 0.092, 0.92, 8.9]}, "b": {"300 K": [0.0067, 0.067, 0.66, 5.9], "600 K": [0.0053, 0.053, 0.53, 5.1], "900 K": [0.0049, 0.049, 0.49, 4.8]}, "c": {"300 K": [0.011, 0.11, 1.0, 8.8], "600 K": [0.0064, 0.064, 0.63, 5.7], "900 K": [0.0045, 0.045, 0.45, 4.1]}}, "fermi_level_below_the_valence_band_top_eV": {"300 K": [-0.14, -0.08, -0.02, 0.05], "600 K": [-0.37, -0.25, -0.13, 0.0], "900 K": [-0.6, -0.42, -0.25, -0.06]}, "conductivity_mass_in_electron_masses": {"300 K": [2.7, 2.7, 2.8, 3.1], "600 K": [3.7, 3.7, 3.8, 4.0], "900 K": [4.5, 4.5, 4.5, 4.7]}, "seebeck_mass_in_electron_masses": {"300 K": [7.3, 7.3, 7.4, 7.7], "600 K": [6.1, 6.1, 6.1, 5.9], "900 K": [5.2, 5.2, 5.2, 5.0]}, "highest_power_factor_over_relaxation_time_1e10_W_per_m_K2_s": {"300 K": 28, "600 K": 35, "900 K": 38}, "doping_at_that_power_factor_per_cm3": {"300 K": 1e+21, "600 K": 1e+21, "900 K": 1e+21}, "seebeck_coefficient_at_that_power_factor_microvolt_per_K": {"300 K": 175, "600 K": 223, "900 K": 252}, "gap_of_these_bands_eV": 3.29}, "ground_state": {"method": "r²SCAN", "program": "dft", "energy_above_hull_meV_per_atom": 101, "magnetic_order": "none"}, "notes_on_the_results": {"notes": ["The bands have a gap of 3.29 eV, against a gap of 3.30 eV without spin–orbit coupling.", "The sums count the calculated bands' states within 1.2 eV of the band edges, with BoltzTraP2's limit on the Fermi function's argument (fd._FD_XMAX) set to 60. For the second set, our script finds the mean squared velocity at each energy in bins of 0.005 meV, on up to eight randomly shifted k-meshes.", "BoltzTraP2 interpolated the bands from 711 k-points that symmetry leaves distinct, and misses further points near the edges by about 1 meV. The crystal's lattice planes lie up to 12.9 Å apart, so each k-point near a band edge was put on a line of 16 across the zone, at right angles to those planes. As a check, the sums were repeated with lines of half as many, and with a Fourier series that is smoother from one line to the next, each time with other random shifts. That changes the given tables of Seebeck coefficients and conductivities by 5% or less, with a coefficient's size taken as at least 86 μV/K and at most 500.", "The highest power factor is sought among the dopings of 10¹⁷ to 10²¹ per cm³ that give the coefficient the carriers' own sign, and leave the Fermi level within 0.5 eV of the gap. At 300, 600 and 900 K it is still rising at one of those limits.", "The remaining notes are on the crystal's structure and ground state.", "The crystal lies 101 meV per atom above another structure of this formula, a measured one (COD 1513300) in space group Ia-3."]}, "run_times": {"this_property": ["r²SCAN+SOC single point with band energies, 6 runs (20 atoms, 36 k-points): from 17 s (bands at 28 k-points) to 3.1 min (bands at 184 k-points) on 16 vCPUs, summing to 9.1 min.", "BoltzTraP2, band interpolation and Boltzmann transport, 3 runs (20 atoms, 15 bands): from 21 s (389 irreducible k-points) to 53 s (711 irreducible k-points) on 4 vCPUs (AMD EPYC), summing to 1.8 min.", "Together these used 2.5 vCPU-hours."]}}